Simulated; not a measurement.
{"formula": "Ca2Pd3As3", "space_group": "Immm", "property": "optical response and colour of a metal", "method": {"name": "r²SCAN", "program": "dft", "known_error": "In our tests on 21 metals, its reflectance near 633 nm missed the measured one by 4 percentage points in the median, but by 19 to 28 in copper, TiN and AuAl₂, and in an earlier test by 38 in VN."}, "notes": ["The spectrum is that of independent particles, without local fields or spin–orbit coupling. The free electrons' damping isn't calculated, but taken as 0.1 eV. The transitions between bands are smeared by 0.1 eV, and their lifetimes, which would smooth peaks and dips, are left out.", "A reflectance is a flat surface's at normal incidence, and the colour is that of its mirror reflection in daylight. They and ε are means over polarisations. The film is free-standing and has that mean ε, and the sunlight is AM1.5G. The sphere is far smaller than the wavelength, and a value for a range is a mean over photon energy.", "The lowest plasmon is taken as the first energy at which ε₁ rises through zero with an ε₂ under 2, or under 5 if that zero is sharp. The strongest peak of energy loss can lie far higher. Over 8 eV ε₁ often grazes zero, so the plasmon can be many eV wide, and another zero could have counted. Its energy hasn't been tested against measurement."], "structure": {"cell": {"a": 4.142, "b": 4.282, "c": 35.629}, "sites": [["Ca", "4i", 0, 0, 0.1765], ["Ca", "4j", 0.5, 0, 0.4295], ["Pd", "2a", 0, 0, 0], ["Pd", "2c", 0.5, 0.5, 0], ["Pd", "4j", 0.5, 0, 0.11], ["Pd", "4j", 0.5, 0, 0.2474], ["As", "4i", 0, 0, 0.2891], ["As", "4i", 0, 0, 0.3585], ["As", "4j", 0.5, 0, 0.0417]], "relaxed_in": "r²SCAN", "starting_structure": "a guess, made by putting other elements into another crystal's structure, and relaxing or resizing it with learned potentials"}, "values": {"unscreened_plasma_energy_of_free_electrons_eV": 3.16, "least_unscreened_plasma_energy_over_polarisations_eV": 2.15, "polarisation_of_plasmon_and_onset": "along b", "lowest_plasmon_eV": 14.62, "interband_onset_eV": null, "reflectance_percent": {"450 nm": 42, "550 nm": 43, "633 nm": 45, "650 nm": 45}, "permittivity_at_633_nm": {"ε1": -0.26, "ε2": 13}, "interband_ε2": {"0.5 eV": 34, "0.75 eV": 36, "1 eV": 22, "1.25 eV": 17, "1.5 eV": 15, "2 eV": 12, "3 eV": 8.9, "5 eV": 6.1}, "plasmonic_quality_−ε1/ε2_at_633_nm": 0.02, "colour_CIELAB": {"L*": 71, "a*": 3, "b*": 2, "C*": 3}, "sunlight_absorbed_by_an_opaque_piece_percent": 51, "daylight_through_a_10_nm_film_percent": 38, "width_of_hyperbolic_range_eV": 0.0, "absorption_of_a_small_sphere_in_water_um2_per_um3": {"400 to 700 nm": 18, "700 to 1350 nm": 9.1}, "mean_interband_ε2_from_800_to_2500_nm": 24}, "ground_state": {"method": "r²SCAN", "program": "dft", "energy_above_hull_meV_per_atom": 0, "magnetic_order": "none"}, "notes_on_the_results": {"notes": ["The free electrons' plasma energy is 3.16 eV (3.3 along a, 3.8 along b and 2.2 along c). The plasmon is given for light polarised along b, where the crystal conducts best. That polarisation's ε₁ first rises through zero at 1.34 eV, but with an ε₂ of 13 that is too damped to count as a plasmon. The lowest zero that is sharp, or has little loss, is the plasmon at 14.62 eV.", "For light polarised along b, the ε₂ of the transitions between bands is already over 1 at 0.3 eV, the lowest energy that is looked at, so no onset is given. A clear window, in which it stays under 1 just above the plasmon, is looked for only where the plasmon lies under 5 eV.", "At 633 nm, by axis, ε is 5.8 + 6.4i along a, 1.2 + 14i along b and −7.8 + 19i along c. Depending on the polarisation, it reflects 28% along a, 46% along b and 62% along c, a contrast of 34 points.", "The absorption of a small sphere of it in water has no strong, clear peak between 0.5 and 5 eV, but rises to 56 μm² per μm³ by 5 eV. The sphere's plasmon needs ε₁ near −3.5 and a small ε₂.", "From 1.27 eV to 3.68 eV, ε₁ is negative for one polarisation and positive for another, and that is the widest of several such stretches. But to count as hyperbolic it has to be larger in size than ε₂ in both, and no such range is 0.05 eV wide. Within that stretch it comes nearest at 2.80 eV, where ε is 6.0 + 10i along a, 3.4 + 8.5i along b and −5.2 + 9.6i along c."]}, "run_times": {"this_property": ["r²SCAN single point with independent-particle optics (16 atoms, 192 k-points, 96-point k-mesh for the optics, 263 bands, k·p interpolation between the k-points): 5.9 min on 4 vCPUs (AMD EPYC)."]}}